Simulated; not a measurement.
{"series": "Scattering at PdSi(010), with adsorbed oxygen", "what_changes": "its amount", "about": "These values are gathered from the members' own records, and the series may have further members that aren't given here. A pair of members is compared in the methods that have both. The methods disagree on it if two put it in opposite orders, each by more than any stated margin, and it's otherwise too close to tell if one is within that margin. Signs are counted likewise. A percentage is null where the mean size is within the margin. Agreement between methods doesn't show that they're right.", "quantities": [{"quantity": "drift_lost", "methods_and_checks": ["Plane-wave PAW DFT in the DFT code gave the probabilities with which the face reflects each Bloch state at the Fermi level of a half-infinite crystal into each other one. Boltzmann's equation then gave what that costs a current along the face, with the crystal's own band velocities and one mean free path for all states. Nothing is fitted. Structures were relaxed in r²SCAN (with rVV10 under a sheet), in cells about 1 nm wide, but for steps and ordered layers. A learned potential first relaxed any defects and roughness, and annealed or melted any cover that was laid at random, which may have ordered. All methods share those structures. Faces and their endings were chosen by their geometry, and not by their energies. drift_lost is 0 for a face that keeps every electron's velocity along it, and 1 for a diffuse one, and it passes 1 where electrons are turned back. One minus it is the specularity that gives a thick film the same resistivity under Fuchs' boundary condition on this crystal's own Fermi surface. That isn't the one that the free-electron formula would fit, nor the share that keeps its wavevector. The added resistivity times the thickness is for one such face on a film that is much thicker than the mean free path, and doesn't depend on that path. Both are means over the current's directions in the face, unless one is named. A point defect's cross-section is the rise in drift_lost over the flat bare face's, times the area for each defect. The atoms are frozen. Left out are roughness on scales beyond the cell, any conduction by surface states or by a covering layer itself, collisions while an electron lingers at the face, and a thin film's own quantised bands. This method missed its lab check. The main method differed from 14 measured rises in resistivity of thin single-crystal films, of 6 elemental metals, by a factor of 1.8 on average (all too low), with a guessed roughness or cover and the other face diffuse. In the one magnet it was over fourfold too low. It differed from 12 measured effects of covering or roughening a face by a factor of 2.0 on average, and on differences between one metal's covers did hardly better than predicting none. Nearly all of those measurements are from one laboratory. No compound has a firm check. Earlier calculations of scattering at faces missed too. For adsorbates in eight small cells, a cutoff of 570 eV, a thicker slab and a denser self-consistent mesh each moved drift_lost by at most 1.5%, four times the summed k-points by at most 3% (but one bare face's by 7%), and a deeper and finer relaxation by at most 6%. Cells 1.5 times as wide moved it by at most 3% for four rough faces and by +13% for an oxidised one, and raised four lone adsorbates' cross-sections by 0 to 23%. A smearing of 0.2 eV can itself change a face's reflections. Quantum wave packets, in tight-binding models fitted to DFT, were run on wide unrelaxed films 4 to 10 nm thick, with a lifetime of 15 fs. Their rise over the bulk's resistivity was the following multiple of this model's for the same finite film: 1.07 to 1.4 for rough Cu(111) and Cu(100), 1.4 to 1.6 for rough Rh(111), 1.6 to 2.4 for rough Mo(100), 0.8 to 0.9 for flat Cu(111), 1.2 to 1.3 for flat Rh(111), and 1.6 to 1.9 for flat Mo(100). On flat Cu(100) they gave a rise of 2 to 4%, where this model gives under 0.5%."], "members": [{"member": "flat and bare", "r²SCAN": 0.448, "PBEsol": 0.438, "LAK": 0.487}, {"member": "one adsorbed O in the cell", "note": "It has one in each 137 Å².", "r²SCAN": 0.724, "PBEsol": 0.712, "LAK": 0.748}, {"member": "about 8 O atoms on each nm², laid at random and annealed", "note": "Its two samples' drift_lost differs by 0.05.", "r²SCAN": 0.886, "PBEsol": 0.898, "LAK": 0.887}, {"member": "about 16 O atoms on each nm², laid at random and annealed", "r²SCAN": 0.828, "PBEsol": 0.837, "LAK": 0.835}], "agreement": {"margin": 0.02, "all methods": {"on_each_member's_sign": {"agree": 4, "disagree": 0}, "on_each_pair's_order": {"agree": 6, "disagree": 0}}, "PBEsol against r²SCAN": {"on_each_member's_sign": {"agree": 4, "disagree": 0}, "on_each_pair's_order": {"agree": 6, "disagree": 0}, "mean_difference": -0.00025, "mean_absolute_difference_as_percent_of_the_mean_size": 1.5, "mean_absolute_difference_in_changes_between_members_as_percent_of_their_mean_size": 6.4}, "LAK against r²SCAN": {"on_each_member's_sign": {"agree": 4, "disagree": 0}, "on_each_pair's_order": {"agree": 6, "disagree": 0}, "mean_difference": 0.0178, "mean_absolute_difference_as_percent_of_the_mean_size": 2.5, "mean_absolute_difference_in_changes_between_members_as_percent_of_their_mean_size": 9.2}}}]}